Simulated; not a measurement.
{"property": "hyperfine couplings of a paramagnetic defect, as ESR and ENDOR would see them", "host": "4H-SiC", "formula": "SiC", "defect": "Ti on a site of Si next to an interstitial N", "symbol": "Ti_Si–N_i", "charge": 2, "spin_S": "1/2", "lies_on": "the quasi-cubic site of Si", "method": "Every coupling is calculated by DFT, and not measured, in the plane-wave PAW program VASP 6.6.1 (a patched build), with the tensors as in Szász, Hornos, Marsman and Gali (Phys. Rev. B 88, 075202). Each is under its method's name: the screened hybrid HSE06; DD-PBE0, an unscreened hybrid with a share of 1/ε∞ = 0.151 of exact exchange (with ε∞ from r²SCAN in our DFT code); the meta-GGA r²SCAN; or the GGA PBEsol. With less exact exchange a trapped carrier tends to spread further. The cell has 160 sites, on r²SCAN's lattice from our DFT code, with the Γ point alone, a cutoff of 400 eV and the PAW files C, N, Si_GW and Ti_sv. The starting structure and the spin came from an earlier search over sites, shapes and spins, in r²SCAN and HSE06 in our DFT code. HSE06 relaxed it at that spin, aiming at forces under 0.05 eV/Å. Each method was then made self-consistent at that one structure and spin, from HSE06's orbitals. To show the one k-point's error, which is probably smaller in the hybrids, PBEsol was also run on a 2×2×2 Monkhorst–Pack mesh. The contact term includes VASP's perturbative term for the core's polarisation at C, N and Ti, which VASP finds with a GGA's potential in every method. It leaves out the frozen core's polarisation at Si. The calculation is scalar-relativistic, with no spin–orbit coupling, and so has no g shift and no orbital term. It has no vibrations either. Nuclear spins, moments and abundances are from EasySpin's table, after Stone (IAEA INDC(NDS)-0658 and 0650).", "lab_check": "For nuclei other than transition-metal guests' own, the method passed its check against 73 measured couplings of 45 centres: HSE06's median error in a coupling's size was 7%, with 65 within 30%. DD-PBE0's was 7%, r²SCAN's 10% and PBEsol's 19%. HSE06's median error in 16 measured quadrupole couplings' sizes was 8%, and 58 of 71 centres had the point group of their source's model. Signs weren't checked, and many of the measured values were read from abstracts or from others' tables. Another 8 measured centres have no finished calculation.", "known_error": "In tests in HSE06 on a few centres, the largest coupling of the atom with the most spin changed by up to 7% in a cell twice as large (5 centres, in SiC, AlN, Si₃N₄ and HfO₂), by up to 3% with a higher cutoff and finer grids (9 centres), and by under 1% when relaxed further (10). In the first two of those tests, weaker couplings changed by up to 11% and 6%. All of those were at the Γ point. For five more centres in smaller cells of InGaZnO₄, In₂O₃ and ZnO, three of them at a mean-value point, the higher cutoff and finer grids changed none by over 4%. In narrower gaps the spin reaches further, and the errors are larger: for Se⁺ in Si, in PBEsol, 512 sites on a mesh changed the nearest Si's coupling by about 20%, and a weaker one by over a factor of two. Each PAW file was tested on a few small radicals or free ions, against all-electron X2C in PySCF in the same functional, with the coupling's operator by our own code. Each isotope below has VASP's error in a for the worst test with s-like spin, and for the worst with pure p or d spin, whose a comes from polarisation alone, where there was such a test. Those errors are percentages of the all-electron HSE06 value, and a positive one lies on the side away from zero. With p or d spin, much of r²SCAN's and PBEsol's difference from HSE06 in a is this error in the core's treatment, so b and the atoms' spins compare the functionals more fairly. The field gradients weren't tested in that way. Quadrupole couplings of B, Zn, Ga, Ge and In may be somewhat off. Searching 61 defects again, with three times the random moves, found a lower state at 7 of their 183 stable charges (4%).", "definitions": "Couplings are for H = S·A·I, with the state's whole spin S, and include the sign of the isotope's magnetic moment. The isotropic part a is the contact term. The axial part b is half of the dipolar principal value of largest size, so an axial tensor has a + 2b along its axis and a − b across it. At g = 2, 28.0 MHz splits a line by 1 mT. Vzz is the electric field gradient's principal value of largest size, and η is |Vxx − Vyy|/|Vzz|. In the methods other than HSE06, b and Vzz are from the principal values whose axes lie nearest to HSE06's. An atom's spin is the net spin, in electrons, of all the space that is nearer to it than to any other atom, so a vacancy's is shared among its neighbours. The parts by angular momentum are those within its PAW sphere, which misses much of a diffuse orbital and can take in some of a neighbour's. Places are in Å from the defect's middle. They and the axes are in the Cartesian frame of the primitive cell below. A small v is a vacancy.", "structure_in_HSE06": {"in_words": "One N lies 0.82 Å from a 4-fold site of C, with 1 C at 1.26 Å, 1 Si at 1.83 Å and 1 Ti at 2.15 Å. One Ti lies 0.70 Å from a 4-fold site of Si, with 5 C at 1.96 to 2.79 Å, 1 N at 2.15 Å and 2 Si at 2.64 Å. Those two atoms are 2.15 Å apart. Of the host's other atoms, these have drawn apart: Si–C from 1.89 to 2.55 Å.", "atoms_as_element_x_y_z_spin": ["N 0.25 0.14 1.04 0.52", "Ti -0.25 -0.14 -1.04 -0.01", "C -0.67 -0.39 1.71 0.11", "Si 1.50 0.86 2.16 0.00", "C -0.29 1.82 -1.03 0.03", "C 1.43 -1.16 -1.03 0.03", "C -1.96 -1.13 -0.94 0.00", "C -0.29 -0.17 -3.32 0.00"]}, "spin_on_all_atoms_by_element": {"HSE06": {"C": 0.32, "N": 0.52, "Si": 0.16, "Ti": -0.01}, "DD-PBE0": {"C": 0.34, "N": 0.49, "Si": 0.17, "Ti": 0.0}, "r²SCAN": {"C": 0.34, "N": 0.49, "Si": 0.17, "Ti": 0.0}, "PBEsol": {"C": 0.39, "N": 0.42, "Si": 0.19, "Ti": 0.01}, "PBEsol on the mesh": {"C": 0.37, "N": 0.43, "Si": 0.19, "Ti": 0.01}}, "isotopes": {"¹⁴N": {"I": "1", "γ/2π_MHz/T": 3.078, "Q_barn": 0.02044, "natural_abundance_percent": 99.632, "tests_on_radicals": {"with s-like spin": {"all_electron_a_in_HSE06_MHz": 127, "VASP's_error_percent": {"HSE06": 2, "r²SCAN": 13, "PBEsol": 5}}, "with pure p spin": {"all_electron_a_in_HSE06_MHz": 26.2, "VASP's_error_percent": {"HSE06": 6, "r²SCAN": 67, "PBEsol": 22}}, "VASP's_error_in_b_in_HSE06_percent": 3}}, "⁴⁷Ti": {"I": "5/2", "γ/2π_MHz/T": -2.404, "Q_barn": 0.302, "natural_abundance_percent": 7.44, "tests_on_radicals": {"with pure d spin": {"all_electron_a_in_HSE06_MHz": 54.8, "VASP's_error_percent": {"HSE06": 21, "r²SCAN": -7}}, "with s-like spin": {"all_electron_a_in_HSE06_MHz": -40.1, "VASP's_error_percent": {"HSE06": -18, "r²SCAN": 28, "PBEsol": -20}}, "VASP's_error_in_b_in_HSE06_percent": 6}}, "²⁹Si": {"I": "1/2", "γ/2π_MHz/T": -8.465, "natural_abundance_percent": 4.6832, "tests_on_radicals": {"with s-like spin": {"all_electron_a_in_HSE06_MHz": -416, "VASP's_error_percent": {"HSE06": 1, "r²SCAN": -5, "PBEsol": 2}}, "with pure p spin": {"all_electron_a_in_HSE06_MHz": -145, "VASP's_error_percent": {"HSE06": 3, "r²SCAN": -15, "PBEsol": 8}}, "VASP's_error_in_b_in_HSE06_percent": -1}}, "¹³C": {"I": "1/2", "γ/2π_MHz/T": 10.708, "natural_abundance_percent": 1.07, "tests_on_radicals": {"with s-like spin": {"all_electron_a_in_HSE06_MHz": 288, "VASP's_error_percent": {"HSE06": 1, "r²SCAN": 9, "PBEsol": 5}}, "with pure p spin": {"all_electron_a_in_HSE06_MHz": 83.2, "VASP's_error_percent": {"HSE06": 5, "r²SCAN": 40, "PBEsol": 19}}, "VASP's_error_in_b_in_HSE06_percent": 3}}}, "about_the_shells": "No symmetry was imposed on the runs. The approximate point group has those of the crystal's operations that keep the nearby atoms within 0.07 Å (0.2 Å in a flexible network, if its bonds match), and the main spins and their couplings within 15%, in HSE06 or on a mesh if one was run. Spins and tensors are averaged over it, since the supercell and its k-point often have less symmetry than the defect. Where they split like nuclei by more than that, the group found is too low. A shell is the nuclei of one element that lie about as far from the defect's middle and whose principal values match within about 5% of the largest, by symmetry or by chance. Its values are their mean, and its place, neighbours and axis are those of one of them. Only the defect's own atoms, those with the most spin and the most strongly coupled are given, and none that lies nearly as close to the defect's image in the next cell. The values are for one frozen structure, whose spin can be gathered on fewer atoms than ESR finds. A real centre that hops or tunnels between like distortions shows their average, and one on another of the host's sites may differ.", "approximate_point_group": "Cs", "shells": [{"nucleus": "¹⁴N", "count": 1, "role": "the defect's own and the one with the most spin in HSE06", "place_Å": "0.25 0.14 1.04", "neighbours": "1 C at 1.26 Å, 1 Si at 1.83 Å and 1 Ti at 2.15 Å", "spin_on_each_atom": {"HSE06": 0.522, "DD-PBE0": 0.49, "r²SCAN": 0.495, "PBEsol": 0.421, "PBEsol on the mesh": 0.433}, "spin_in_its_sphere_in_HSE06": {"s": 0.015, "p": 0.378}, "isotropic_a_MHz": {"HSE06": 23.7, "DD-PBE0": 18.9, "r²SCAN": 34.1, "PBEsol": 12.3, "PBEsol on the mesh": 12.6}, "core's_part_of_a_in_HSE06_MHz": -30.5, "axial_b_MHz": {"HSE06": 29.4, "DD-PBE0": 27.7, "r²SCAN": 28.2, "PBEsol": 23.3, "PBEsol on the mesh": 24.1}, "principal_values_in_HSE06_MHz": [82.6, -6.75, -4.66], "axis_of_b_in_HSE06": "-0.50 0.87 0.00", "quadrupole_coupling_eQVzz/h_MHz": {"HSE06": 2.19, "DD-PBE0": 2.27, "r²SCAN": 2.22, "PBEsol": 2.36, "PBEsol on the mesh": 2.3}, "η_in_HSE06": 0.66}, {"nucleus": "⁴⁷Ti", "count": 1, "role": "the defect's own", "place_Å": "-0.25 -0.14 -1.04", "from_the_nearest_atom_with_the_most_spin_Å": 2.15, "neighbours": "5 C at 1.96 to 2.79 Å, 1 N at 2.15 Å and 2 Si at 2.64 Å", "spin_on_each_atom": {"HSE06": -0.007, "DD-PBE0": -0.003, "r²SCAN": -0.003, "PBEsol": 0.008, "PBEsol on the mesh": 0.006}, "spin_in_its_sphere_in_HSE06": {"s": -0.001, "d": -0.004}, "isotropic_a_MHz": {"HSE06": 1.55, "DD-PBE0": 1.65, "r²SCAN": 2.33, "PBEsol": 1.94, "PBEsol on the mesh": 1.72}, "core's_part_of_a_in_HSE06_MHz": -0.17, "axial_b_MHz": {"HSE06": 0.48, "DD-PBE0": 0.52, "r²SCAN": 0.56, "PBEsol": 0.62, "PBEsol on the mesh": 0.6}, "principal_values_in_HSE06_MHz": [2.51, 1.14, 1.01], "axis_of_b_in_HSE06": "0.26 0.15 0.96", "quadrupole_coupling_eQVzz/h_MHz": {"HSE06": 58.0, "DD-PBE0": 58.3, "r²SCAN": 56.2, "PBEsol": 58.4, "PBEsol on the mesh": 58.1}, "η_in_HSE06": 0.21}, {"nucleus": "²⁹Si", "count": 2, "place_Å": "-0.36 -2.18 2.26", "from_the_nearest_atom_with_the_most_spin_Å": 2.69, "neighbours": "4 C at 1.84 to 1.90 Å", "spin_on_each_atom": {"HSE06": 0.06, "DD-PBE0": 0.06, "r²SCAN": 0.06, "PBEsol": 0.058, "PBEsol on the mesh": 0.059}, "spin_in_its_sphere_in_HSE06": {"s": 0.007, "p": 0.039, "d": 0.008}, "isotropic_a_MHz": {"HSE06": -57.6, "DD-PBE0": -58.2, "r²SCAN": -68.9, "PBEsol": -61.7, "PBEsol on the mesh": -68.0}, "axial_b_MHz": {"HSE06": -14.1, "DD-PBE0": -14.0, "r²SCAN": -13.8, "PBEsol": -13.1, "PBEsol on the mesh": -13.4}, "principal_values_in_HSE06_MHz": [-85.9, -43.7, -43.2], "axis_of_b_in_HSE06": "0.01 0.93 -0.36"}, {"nucleus": "¹³C", "count": 1, "place_Å": "-0.67 -0.39 1.71", "from_the_nearest_atom_with_the_most_spin_Å": 1.26, "neighbours": "1 N at 1.26 Å, 2 Si at 1.90 Å and 1 Ti at 2.79 Å", "spin_on_each_atom": {"HSE06": 0.112, "DD-PBE0": 0.117, "r²SCAN": 0.105, "PBEsol": 0.123, "PBEsol on the mesh": 0.121}, "spin_in_its_sphere_in_HSE06": {"s": -0.002, "p": 0.05}, "isotropic_a_MHz": {"HSE06": -32.0, "DD-PBE0": -28.4, "r²SCAN": -24.9, "PBEsol": -17.8, "PBEsol on the mesh": -18.0}, "core's_part_of_a_in_HSE06_MHz": -12.9, "axial_b_MHz": {"HSE06": 14.9, "DD-PBE0": 14.7, "r²SCAN": 14.7, "PBEsol": 13.7, "PBEsol on the mesh": 13.4}, "principal_values_in_HSE06_MHz": [-51.9, -42.0, -2.28], "axis_of_b_in_HSE06": "-0.50 0.87 0.00"}, {"nucleus": "¹³C", "count": 2, "place_Å": "1.43 -1.16 -1.03", "from_the_nearest_atom_with_the_most_spin_Å": 2.71, "neighbours": "3 Si at 1.85 to 1.87 Å and 1 Ti at 1.96 Å", "spin_on_each_atom": {"HSE06": 0.03, "DD-PBE0": 0.031, "r²SCAN": 0.033, "PBEsol": 0.036, "PBEsol on the mesh": 0.037}, "spin_in_its_sphere_in_HSE06": {"s": 0.002, "p": 0.017}, "isotropic_a_MHz": {"HSE06": 11.0, "DD-PBE0": 10.6, "r²SCAN": 13.0, "PBEsol": 10.3, "PBEsol on the mesh": 11.5}, "core's_part_of_a_in_HSE06_MHz": -3.43, "axial_b_MHz": {"HSE06": 3.71, "DD-PBE0": 3.84, "r²SCAN": 4.02, "PBEsol": 4.06, "PBEsol on the mesh": 4.14}, "principal_values_in_HSE06_MHz": [18.4, 7.46, 7.04], "axis_of_b_in_HSE06": "-0.63 0.30 0.71"}, {"nucleus": "¹³C", "count": 2, "place_Å": "2.87 -0.18 1.54", "from_the_nearest_atom_with_the_most_spin_Å": 2.69, "neighbours": "4 Si at 1.83 to 1.89 Å", "spin_on_each_atom": {"HSE06": 0.018, "DD-PBE0": 0.019, "r²SCAN": 0.019, "PBEsol": 0.018, "PBEsol on the mesh": 0.018}, "spin_in_its_sphere_in_HSE06": {"s": 0.002, "p": 0.011}, "isotropic_a_MHz": {"HSE06": 10.7, "DD-PBE0": 10.5, "r²SCAN": 11.7, "PBEsol": 10.2, "PBEsol on the mesh": 10.2}, "core's_part_of_a_in_HSE06_MHz": -1.95, "axial_b_MHz": {"HSE06": 2.37, "DD-PBE0": 2.33, "r²SCAN": 2.46, "PBEsol": 2.16, "PBEsol on the mesh": 2.13}, "principal_values_in_HSE06_MHz": [15.4, 8.37, 8.24], "axis_of_b_in_HSE06": "1.00 -0.07 0.00"}, {"nucleus": "¹³C", "count": 2, "place_Å": "-1.90 -2.91 1.56", "from_the_nearest_atom_with_the_most_spin_Å": 3.76, "neighbours": "4 Si at 1.84 to 1.89 Å", "spin_on_each_atom": {"HSE06": 0.02, "DD-PBE0": 0.021, "r²SCAN": 0.021, "PBEsol": 0.022, "PBEsol on the mesh": 0.022}, "spin_in_its_sphere_in_HSE06": {"s": 0.002, "p": 0.011}, "isotropic_a_MHz": {"HSE06": 9.52, "DD-PBE0": 9.35, "r²SCAN": 11.0, "PBEsol": 9.13, "PBEsol on the mesh": 8.92}, "core's_part_of_a_in_HSE06_MHz": -2.1, "axial_b_MHz": {"HSE06": 2.33, "DD-PBE0": 2.41, "r²SCAN": 2.49, "PBEsol": 2.51, "PBEsol on the mesh": 2.44}, "principal_values_in_HSE06_MHz": [14.2, 7.21, 7.17], "axis_of_b_in_HSE06": "0.43 0.90 0.00"}, {"nucleus": "²⁹Si", "count": 1, "place_Å": "1.50 0.86 2.16", "from_the_nearest_atom_with_the_most_spin_Å": 1.83, "neighbours": "1 N at 1.83 Å and 3 C at 1.83 to 1.88 Å", "spin_on_each_atom": {"HSE06": -0.001, "DD-PBE0": 0.001, "r²SCAN": -0.001, "PBEsol": 0.003, "PBEsol on the mesh": 0.003}, "spin_in_its_sphere_in_HSE06": {"s": -0.001, "p": -0.004, "d": 0.004}, "isotropic_a_MHz": {"HSE06": 12.1, "DD-PBE0": 10.4, "r²SCAN": 11.8, "PBEsol": 6.57, "PBEsol on the mesh": 6.43}, "axial_b_MHz": {"HSE06": 0.19, "DD-PBE0": 0.25, "r²SCAN": 0.18, "PBEsol": 0.38, "PBEsol on the mesh": 0.35}, "principal_values_in_HSE06_MHz": [12.4, 11.9, 11.8], "axis_of_b_in_HSE06": "-0.53 -0.31 0.79"}], "agreement_between_methods": {"about": "Each is against HSE06. The overlap is 1 − Σ|s − s′|/Σ(|s| + |s′|) over all atoms, and is 1 where their spins are the same. The counts and the mean are over the shells above that have a principal value of 5 MHz or more in HSE06, and the mean is of the changes' sizes, in the principal value whose axis lies nearest to that of HSE06's largest.", "DD-PBE0": {"overlap_of_the_atoms'_spins": 0.97, "shells_with_the_same_sign_of_a": "7 of 7", "same_strongest_shell": true, "mean_change_in_the_largest_principal_value_percent": 5}, "r²SCAN": {"overlap_of_the_atoms'_spins": 0.97, "shells_with_the_same_sign_of_a": "7 of 7", "same_strongest_shell": true, "mean_change_in_the_largest_principal_value_percent": 10}, "PBEsol": {"overlap_of_the_atoms'_spins": 0.9, "shells_with_the_same_sign_of_a": "7 of 7", "same_strongest_shell": true, "mean_change_in_the_largest_principal_value_percent": 16}}, "host_crystal": {"space_group": "P6_3mc", "primitive_cell_Å": ["3.0779 0.0000 0.0000", "-1.5390 2.6655 0.0000", "0.0000 0.0000 10.0772"], "supercell_matrix": [[0, 4, 0], [2, -1, -1], [-5, -2, 0]], "nearest_image_Å": 12.3}, "run_times": ["a rough start in PBEsol or PBEsol+U, an HSE06 relaxation, and the couplings in HSE06 and then in the three other methods, and in PBEsol on a mesh, in VASP (161 atoms): 6,336 s on 16 vCPUs (AMD EPYC)."]}